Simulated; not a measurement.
{"formula": "HfRhIn", "space_group": "Cmcm", "property": "relaxed structure and formation energy", "method": {"name": "r²SCAN", "program": "dft", "known_error": "On alloys and other crystals with few anions or none in our tests, it missed measured formation enthalpies by 0.05 eV per atom and volumes by 1.5% on average. Its competing phases and elements may have used any of our builds. Put on one zero, their energies agreed within 0.13 meV per atom in nine of ten, but about one magnetic run in fifty ended in another state."}, "notes": ["The values with spin–orbit coupling rest on a further run, with no atom moved. All the others leave it out.", "The hull is built from a list of measured and predicted phases of these elements, in the same method. Most of those were relaxed by a learned potential and then loosely by DFT, which in a few left the potential's cell as it was.", "In our tests the cohesive energies of 22 transition metals missed by 0.4 eV per atom on average, and a compound carries its elements' errors in proportion.", "The states at the Fermi level are averaged over about 0.1 eV.", "The formation energy is relative to hcp Hf, fcc Rh and tetragonal In."], "values": {"formation_energy_eV_per_atom": -0.636, "energy_above_hull_meV_per_atom": 83, "cohesive_energy_eV_per_atom": 5.37, "band_gap_eV": 0.0, "states_at_fermi_level_per_eV_per_atom": 0.3, "unenhanced_sommerfeld_coefficient_mJ_per_K2_per_mol_of_atoms": 0.7, "density_g_per_cm3": 11.83, "volume_Å3_per_atom": 18.53, "magnetic_order": "none", "formation_energy_with_spin_orbit_eV_per_atom": -0.639, "band_gap_with_spin_orbit_eV": 0.0, "states_at_fermi_level_with_spin_orbit_per_eV_per_atom": 0.3, "dimensions_of_bonding": 3, "is_polar": false, "nearest_neighbours_Å": {"Hf–Rh": 2.77, "In–In": 2.81}, "neighbours": {"Hf": "5 Rh (2 at 2.77, 1 at 2.79 and 2 at 2.89 Å), 6 In (2 at 3.04 and 4 at 3.16 Å) and 4 Hf at 3.72 Å", "Rh": "5 Hf (2 at 2.77, 1 at 2.79 and 2 at 2.89 Å) and 4 In at 2.84 Å", "In": "2 In at 2.81 Å, 4 Rh at 2.84 Å and 6 Hf (2 at 3.04 and 4 at 3.16 Å)"}, "shortest_distances_of_other_pairs_Å": {"Rh–Rh": 3.52}, "lowest_mixture_of_other_formulas": [{"formula": "Hf3Rh2In3", "space_group": "P-62m", "share_of_atoms": 0.533, "formation_energy_eV_per_atom": -0.642, "structure_is_by_analogy": true}, {"formula": "Hf2Rh3In2", "space_group": "R-3m", "share_of_atoms": 0.467, "formation_energy_eV_per_atom": -0.807, "structure_is_from": "Alexandria"}], "energy_above_that_mixture_meV_per_atom": 83}, "structure": {"cell": {"a": 4.469, "b": 8.846, "c": 5.626}, "sites": [["Hf", "4c", 0, 0.3043, 0.25], ["Rh", "4c", 0, 0.6195, 0.25], ["In", "4a", 0, 0, 0]], "relaxed_in": "r²SCAN", "before_relaxation": {"source": "a calculated one from the Alexandria database", "space_group": "Cmcm", "cell": {"a": 4.513, "b": 8.833, "c": 5.675}, "sites": [["Hf", "4c", 0, 0.3056, 0.25], ["Rh", "4c", 0, 0.6236, 0.25], ["In", "4a", 0, 0, 0]]}}, "notes_on_the_results": {"notes": ["DFT reaches this structure both by itself and after a learned potential has taken the relaxation's first steps. No distortion of lower symmetry was looked for, except any that an order of spins or orbitals brings, so the crystal may be unstable against one.", "Another structure of this formula, one built by analogy with a form of HfRhGa, in space group P-62m, lies 33 meV per atom below the crystal. That structure has a formation energy of −0.669 eV per atom and 18.5 Å³ per atom, and is listed with 9 atoms in its primitive cell. On its own mesh of k-points, that structure's gap is zero in r²SCAN.", "No lower state came from starting with parallel spins.", "Its electrons could fill whole bands, but these overlap the next by at least 0.81 eV."]}, "run_times": {"relaxation_and_ground_state": ["The learned potential PET-MAD, first guess at the structure, which DFT may not use (6 atoms): 19 s on 4 vCPUs (AMD EPYC).", "r²SCAN single point, 6 runs (6 atoms): from 8 s (300 k-points, light settings) to 21 s (864 k-points) on 4 vCPUs (Intel Xeon), summing to 82 s.", "r²SCAN relaxation, 2 runs (6 atoms): 11 s (144 k-points, 4 steps) and 27 s (320 k-points, 6 steps) on 4 vCPUs (Intel Xeon).", "r²SCAN relaxation (6 atoms, 480 k-points, 5 steps): 12 s on 16 vCPUs (Intel Xeon).", "r²SCAN single point with band energies (6 atoms, 480 k-points, bands at 332 k-points): 8 s on 16 vCPUs (Intel Xeon).", "r²SCAN single point with density of states (6 atoms, 245 k-points, 1,960-point k-mesh for the density of states): 15 s on 4 vCPUs (Intel Xeon).", "r²SCAN+SOC single point with density of states (6 atoms, 245 k-points, 1,960-point k-mesh for the density of states): 37 s on 16 vCPUs (Intel Xeon).", "Together these used 25 vCPU-minutes."]}}